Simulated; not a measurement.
{"formula": "Mn2ZrO6", "space_group": "C2/m", "property": "relaxed structure and formation energy", "method": {"name": "r²SCAN+U (U = 1.7 eV on Mn)", "program": "dft", "known_error": "On oxides and halides with a U in our tests, it missed measured formation enthalpies by 0.03 eV per atom and volumes by 1% on average. Its competing phases and elements may have used any of our builds. Put on one zero, their energies agreed within 0.13 meV per atom in nine of ten, but about one magnetic run in fifty ended in another state."}, "notes": ["A learned potential took the relaxation's first steps, and DFT finished it. No distortion of lower symmetry was looked for, except any that an order of spins or orbitals brings, so the crystal may be unstable against one.", "The hull is built from a list of measured and predicted phases of these elements, in the same method. Most of those were relaxed by a learned potential and then loosely by DFT, which in a few left the potential's cell as it was.", "The energies of the metals with a U, and of O₂, F₂ and Cl₂, each have a shift that is fitted to measured formation enthalpies.", "A label such as O1 counts that element's sites, in the structure's order.", "The formation energy is relative to Mn's fitted energy, ω-Zr (not its usual form) and O₂'s fitted energy.", "Our list of phases has no other structure of this formula, so none was compared.", "Its gap is called direct or indirect in the zone of the magnetic cell, which is twice as large as the crystal's primitive cell and folds its bands.", "In our tests on oxides, the gap in r²SCAN with a U missed measured ones by 0.5 eV on average, and was about as often too wide as too narrow.", "r²SCAN+U can choose the wrong magnetic order, or give one to a crystal that really has none."], "values": {"formation_energy_eV_per_atom": -2.428, "energy_above_hull_meV_per_atom": 76, "band_gap_eV": 1.4, "gap_is_direct": false, "least_direct_gap_eV": 1.44, "density_g_per_cm3": 5.04, "volume_Å3_per_atom": 10.88, "magnetic_order": "antiferromagnetic", "kind_of_order_is_decided_in_this_method": true, "net_moment_μB_per_formula_unit": 0.0, "dimensions_of_bonding": 3, "is_polar": false, "nearest_neighbours_Å": {"Mn–O": 1.83, "Zr–O": 2.09}, "neighbours": {"Mn": "6 O at 1.83 to 1.96 Å [MnO₆ octahedron, angles 79 to 102°]", "Zr": "8 O (2 at 2.09, 4 at 2.18 and 2 at 2.70 Å)", "O1": "2 Mn at 1.84 and 1.93 Å and 1 Zr at 2.09 Å", "O2": "3 Mn (2 at 1.87 and 1 at 1.96 Å) and 1 Zr at 2.70 Å", "O3": "1 Mn at 1.83 Å and 2 Zr at 2.18 Å"}, "shortest_distances_of_other_pairs_Å": {"Mn–Mn": 2.87, "Mn–Zr": 3.42, "Zr–Zr": 3.64}, "lowest_mixture_of_other_formulas": [{"formula": "MnO2", "space_group": "P4_2/mnm", "share_of_atoms": 0.667, "formation_energy_eV_per_atom": -1.836, "structure_is_from": "the Materials Project"}, {"formula": "ZrO2", "space_group": "P2_1/c", "share_of_atoms": 0.333, "formation_energy_eV_per_atom": -3.841, "structure_is_from": "the Materials Project"}], "energy_above_that_mixture_meV_per_atom": 76}, "structure": {"cell": {"a": 9.414, "b": 3.642, "c": 6.558, "beta": 119.42}, "sites": [["Mn", "4i", 0.174, 0, 0.5959], ["Zr", "2a", 0, 0, 0], ["O", "4i", 0.025, 0, 0.7009], ["O", "4i", 0.2844, 0, 0.4086], ["O", "4i", 0.3534, 0, 0.8885]], "relaxed_in": "r²SCAN+U (U = 1.7 eV on Mn)", "before_relaxation": {"source": "a calculated one from the Alexandria database", "space_group": "C2/m", "cell": {"a": 9.629, "b": 3.705, "c": 6.659, "beta": 120.1}, "sites": [["Mn", "4i", 0.1737, 0, 0.5963], ["Zr", "2a", 0, 0, 0], ["O", "4i", 0.0261, 0, 0.703], ["O", "4i", 0.2784, 0, 0.4022], ["O", "4i", 0.3556, 0, 0.891]]}}, "notes_on_the_results": {"notes": ["Through its 6 O, Mn shares edges with 3 Mn and 3 Zr, and corners with 2 Mn (Mn–O–Mn 155°) and 1 Zr. Through its 8 O, Zr shares edges with 6 Mn and 2 Zr, and corners with 2 Mn.", "Occupations of the d shells' natural orbitals, out of 1 for each spin, with U = 1.7 eV on Mn: Mn, majority 0.99 × 2, 0.98, 0.49, 0.47 and minority 0.33, 0.30, 0.14 × 2, 0.12."]}, "run_times": {"relaxation_and_ground_state": ["The learned potential PET-OMat, first guess at the structure, which DFT may not use (9 atoms): 7 s on 4 vCPUs (AMD EPYC).", "r²SCAN+U single point, 11 runs: from 9 s (9 atoms, 108 k-points, light settings) to 18 s (18 atoms, 60 k-points, spin-polarised, light settings) on 4 vCPUs (AMD EPYC), summing to 2.2 min.", "r²SCAN+U single point, 12 runs (spin-polarised): from 6 s (18 atoms, 81 k-points, light settings) to 17 s (18 atoms, 200 k-points) on 16 vCPUs (AMD EPYC), summing to 2.0 min.", "r²SCAN+U relaxation, 2 runs (spin-polarised): 12 s (9 atoms, 192 k-points, 6 steps) and 12 s (18 atoms, 60 k-points, 5 steps) on 16 vCPUs (AMD EPYC).", "r²SCAN+U single point with band energies, 2 runs (18 atoms, 200 k-points, spin-polarised): 15 s (bands at 56 k-points) and 21 s (bands at 103 k-points) on 16 vCPUs (AMD EPYC).", "Together these used 58 vCPU-minutes."]}}